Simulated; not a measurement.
{"formula": "Hf2Ni2Sn", "space_group": "P4_2/mnm", "property": "orbital make-up of the electronic states", "method": {"name": "r²SCAN, with Löwdin's projections of the states", "program": "our DFT code", "known_error": "In our tests on 61 crystals, our DFT code and VASP agreed within 0.05 eV on a centre and 1 point on a share nine times in ten, but another choice of orbitals often changes a share by 10 to 60% of itself, and typically moves a centre by 0.1 eV, or by 0.3 for an early metal's d and 0.7 for a metal's p."}, "notes": ["Our DFT code projects the states on free atoms' orbitals, made orthogonal by Löwdin's method, and our own script averages over energy, so counts and shares are approximate.", "A shell's centre is the mean energy of the middle 80% of its filled states, over all its element's atoms, and its marks are the means around their 10% and 90% points. Its count includes its share of the bonds, so a formally empty shell has one too.", "Energies are from the Fermi level, and states are counted down to −12 eV, or −17 for Hf 5d, Sn 5s and Sn 5p. A shell may have gaps between its marks, so its centre is a mean and needn't be a level. Weight in a distant band can pull a mark far out, and the centre too.", "Densities of states are of both spins, and are converged to about 5%, except beside narrow peaks and in dips. Those at the Fermi level are averaged over about 0.1 eV, so beside a steep edge they take in its tail.", "The rest of the states lies in shells that aren't named, such as most elements' outer s, or in no orbital, as between the atoms. Most metals' empty p shells aren't projected on, so their neighbours' counts and shares take in part of that weight.", "These states are calculated without spin–orbit coupling, which would split Hf 5d and Sn 5p."], "structure": {"cell": {"a": 7.017, "c": 6.745}, "sites": [["Hf", "4f", 0.1524, 0.1524, 0], ["Hf", "4g", 0.3194, 0.6806, 0], ["Ni", "8j", 0.3734, 0.3734, 0.2145], ["Sn", "4d", 0, 0.5, 0.25]], "relaxed_in": "r²SCAN", "starting_structure": "a calculated one from the Materials Project"}, "values": {"filled_shells": {"Hf 5d": {"electrons_per_atom": 3.2, "centre_eV": -2.65, "lower_mark_eV": -5.5, "upper_mark_eV": -0.5}, "Ni 3d": {"electrons_per_atom": 8.8, "centre_eV": -2.31, "lower_mark_eV": -3.5, "upper_mark_eV": -1.3}, "Sn 5s": {"electrons_per_atom": 1.3, "centre_eV": -8.48, "lower_mark_eV": -10.0, "upper_mark_eV": -4.0}, "Sn 5p": {"electrons_per_atom": 3.0, "centre_eV": -3.66, "lower_mark_eV": -6.4, "upper_mark_eV": -0.9}}, "states_at_the_fermi_level_per_eV_per_atom": 0.43, "mean_states_per_eV_per_atom_in_ranges_from_the_fermi_level": {"−1.5 to 0 eV": 0.75, "−0.3 to 0 eV": 0.4, "0 to 0.3 eV": 0.42, "0 to 1.5 eV": 0.54}, "shares_at_the_fermi_level_percent": {"Hf 5d": 53, "Ni 3d": 25, "Sn 5p": 8, "Sn 5s": 1, "the rest": 13}, "states_at_the_fermi_level_per_eV_per_atom_of_its_element": {"Hf 5d": 0.57, "Ni 3d": 0.27, "Sn 5s": 0.015, "Sn 5p": 0.17}}, "ground_state": {"method": "r²SCAN", "program": "our DFT code", "energy_above_hull_meV_per_atom": 30, "magnetic_order": "none"}, "notes_on_the_results": {"notes": ["Within 1.5 eV of the Fermi level the density of states, per eV and atom and averaged over about 0.1 eV, is highest (1.50) at the lower end of that range. Within 1.5 eV of the Fermi level it is lowest (0.23) at +0.50 eV."]}, "run_times": {"this_property": ["Our DFT code, r²SCAN single point with density of states (20 atoms, 150 k-points, 10×10×10 k-mesh for the density of states): 74 s on 16 vCPUs (AMD EPYC)."]}}